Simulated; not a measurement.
{"title": "A matched pair for the selective deposition of Ru: RuCp₂, with no inhibitor, on Ru(0001) and on fluorinated SiO₂", "precursor": "RuCp₂ [bis(cyclopentadienyl)ruthenium]", "co-reactant": "H₂ [hydrogen]", "series": ["Selective deposition: each precursor, with no inhibitor, on two surfaces. The first is bare Ru(0001), and the second is amorphous SiO₂ with 4.1 F per nm²", "Selective deposition: RuCp₂ [bis(cyclopentadienyl)ruthenium], with no inhibitor, on two surfaces. The first is bare Ru(0001), and the second is each member in turn"], "method": "Plane-wave PAW DFT, on periodic slabs. Learned potentials quenched any glass and proposed the poses and paths, and r²SCAN+rVV10 refined the lowest, so it gives the structures, bond lengths and charges. The other functionals' energies are single points on those structures, with hybrids only where the slab has a gap. A lower pose or path may exist, and only a few sorts of first reaction were searched.", "known_errors": "Such calculations failed our test of whether they predict a measured selectivity. A kinetic rule, which we fixed beforehand, turned their energies into a call of growth on one surface, on the other, or with no selectivity. It was right for 22 of 50 published cases (44%), where always saying “no selectivity” is right for 25. Of the 25 selective cases it got 6 and had 3 backwards, and it called 9 of the other 25 selective. Where all the functionals agreed it was right for 19 of 38. On 24 further cases it got 11, as does that same guess. This tests the slabs, the energies and that rule together, and says nothing of any one energy's accuracy. The simpler comparisons of rates that are given here weren't tested themselves, and neither they nor the methods' agreement should be read as a forecast of whether or where a film grows. Each surface is one small, ideal patch, which is taken to stay as it is. A rate is that of the most reactive site that was found, however scarce, so a face with few such sites can seem as reactive as one with many. Steps, grain boundaries, dirt, later reactions, the precursor's decomposition in the gas and the growth of nuclei are left out, so a ratio of first steps' rates isn't a film's selectivity. This method's transition states missed our check against measurements: r²SCAN+rVV10 put 18 of 19, mostly of small molecules on silicon and metals, lower against the gas than experiments do, and was off by 0.38 eV on average (76% of their mean size, or 3.7 decades in a rate at 250 °C), and rev-vdW-DF2 by 0.30 eV (59%). A second check judged r²SCAN+rVV10's mean errors by pass marks that we fixed beforehand. Its measurements are mostly of small molecules, and its desorptions mostly of weakly bound ones, near 200 K. The 55 free-energy barriers to desorption from metals were 22% off, mostly too high, which passes, but is no better than guessing one value for all (rev-vdW-DF2 was 30% off, mostly too low, and misses). Without Au and Ag r²SCAN+rVV10's error is 32%, which would miss. The 31 on bare oxides and graphite were 18% off, which passes (rev-vdW-DF2 was 29% off, and misses). The 20 prefactors of desorption were 1.5 decades off, mostly too high, which only just passes, but is no better than guessing one value for all. The 16 free-energy barriers to a first reaction on metals were 26% off, mostly too low, which misses (rev-vdW-DF2 was 26% off, mostly too low, and misses). The 14 free-energy barriers to a layer's decomposition on metals were 51% off, mostly too high, which misses, and is no better than guessing one value for all (rev-vdW-DF2 was 50% off, and misses). The worst was four times too high, in a perfect layer that left its fragments no free site, and 3 more layers gave no value. The 10 chances that a precursor reacts at a collision were 4.2 decades off, too high in 8, which misses, and is no better than guessing one value for all (rev-vdW-DF2 was 4.0 decades off, too high in 8, and misses). About half of those references are our estimates from the dose that saturates a face, whereas the calculation is for its best site. The 12 chances that H₂ or CH₄ reacts at a collision with a metal were 1.6 decades off, too high in 12, which passes (rev-vdW-DF2 was 1.0 decades off, too high in 10, and passes). The 43 full layers' densities were 27% off, which misses. On metals the outcome was right for 42 of 43 molecules that react on heating, and 18 of 27 that leave whole, which misses. Another 5 of its slowest cases hadn't ended. No rate was checked for a precursor of Mo, Ru or Hf, on a native oxide, or for any precursor on a layer. The fluorinated SiO₂ slab isn't in its lowest form. The values here count from the slab as it was prepared, unless they say otherwise.", "definitions": "Energies are electronic ones, in eV, with no zero-point term. A binding energy, a top and a reaction energy count from the surface and the molecule apart, and are negative where they lie lower. A reaction's top is its highest saddle, or what stands in for one, and its products may lie higher still. Its barrier is that top above the whole molecule's bound state, as it's given. No barrier was searched between that state and the gas or a path's start, so the desorption barrier is taken as the binding's size. A reaction's values are those of the site where its path was followed, and its product may lie lower at another. A table of the fastest reaction's rates takes each method's own fastest at each temperature. A star marks what is bound to the surface, and ·H a molecule or ligand that has taken up a hydrogen.", "rates": {"about": "Rates are by transition-state theory, from each named method's energies on r²SCAN+rVV10's structures, with a value for each temperature. The spread is the range of the methods' logarithms. rev-vdW-DF2 and optB88-vdW are close kin, so their agreement shows little. Gases are ideal, with their translation, rigid rotation, symmetry number and spin. Calculated vibrations are r²SCAN+rVV10's harmonic ones, of the whole molecule and of the surface's light atoms that it engages. A small imaginary one counts as real, and any under 50 cm⁻¹ is raised to that. Every site is taken to cover 0.2 nm², to match the calculated one, to ignore its neighbours and to trap each molecule that strikes it while it's empty. Desorption follows from that by detailed balance. “At once” marks a constant over kT/h, about 10¹³ s⁻¹, where this theory fails and no spread is given. A reaction's rate is how fast an unreacted site is converted for good, if that were its only reaction. A product can fall back until its by-product leaves, or until a further step uses it up, which is assumed to take a second. Only the time that a site spends unreacted is counted, so a rate can exceed that step's. An H atom that splits off an arriving molecule on a metal is assumed not to return. The rate includes the wait for a molecule, so it can't exceed the collisions, and methods that all reach that limit may still differ on the barrier. Tunnelling, other conformers and a weakly bound molecule's free gliding are left out, so the spread isn't the whole error. These are single steps on an ideal face, and not rates of growth.", "celsius": [150, 250, 350], "pressures_Pa": {"precursor": 10, "co-reactant": 100}}, "surfaces": {"Ru(0001)": {"is": "bare Ru(0001)", "work_function_eV": {"r²SCAN+rVV10": 5.15}}, "fluorinated SiO₂": {"is": "amorphous SiO₂ with 4.1 F per nm²", "note": "This is one patch of 1.5 nm² of one glass, whose sites differ from each other and from other patches'. It has strained small rings, and hollows about 5 Å deep. Its highest filled level lies at its back.", "slab's_band_edges_from_the_vacuum_eV": {"r²SCAN+rVV10": {"highest_filled": -8.84, "lowest_empty": -2.34}, "HSE06-D3(BJ)": {"highest_filled": -9.82, "lowest_empty": -2.16}}}}, "precursor_on_the_clean_surfaces": {"Ru(0001)": {"cell": "1.01 nm², 64 atoms before the gas, 3×3 k-points and 510 eV", "doubts": ["Some of these results are doubtful; see the notes after them."], "whole_molecule": {"held_by": "3 bonds between its Ru and the face's Ru and 6 bonds between its C and the face's Ru", "shortest_distances_Å": {"its Ru to the face's Ru": 2.47, "its C to the face's Ru": 2.13}, "its_most_stretched_bond": "Ru–C, by 111%", "bader_charge_of_the_bound_molecule_e": -0.47, "binding_energy_eV": {"r²SCAN+rVV10": -2.71, "rev-vdW-DF2": -2.33, "optB88-vdW": -2.21, "spread": "0.50 eV (18%)"}, "vibrations": "calculated"}, "fastest_reaction_by_r²SCAN+rVV10_at_250_C": {"equation": "RuCp₂ → C₁₀H₉Ru* + H*, by C–H scission", "doubts": ["Some of these results are doubtful; see the notes after them."], "sort": "scission of one of its C–H bonds", "lengths_at_its_top_Å": {"C–H, parting": 1.55}, "bader_charge_of_the_gas's_atoms_at_its_end_e": -0.76, "vibrations": "calculated", "log10_prefactor_per_second_at_250_C": 12.5, "notes_on_the_results": {"doubts": ["By r²SCAN+rVV10 at 250 °C its H could return within a second, so its rate holds only if that H is carried off."]}}, "log10_rate_of_the_fastest_reaction_per_site_per_second": {"r²SCAN+rVV10": [4.2, 4.2, 4.1], "rev-vdW-DF2": [4.2, 4.2, 4.1], "optB88-vdW": [4.2, 4.2, 4.1], "spread": [0.0, 0.0, 0.0]}, "notes_on_the_results": {"doubts": ["The bound molecule comes within 2.9 Å of its periodic image, so its energy includes that contact.", "The bound molecule has a bond far longer than in the gas (Ru–C, by 111%), so it's only loosely called whole. Its binding, and the barriers that count from it, are those of a molecule that has already opened or partly come apart."]}}, "fluorinated SiO₂": {"cell": "1.45 nm², 95 atoms before the gas, 1×1 k-points and 570 eV", "whole_molecule": {"held_by": "no bond or hydrogen bond, going by distances", "shortest_distances_Å": {"its H to the face's Si": 2.98}, "bader_charge_of_the_bound_molecule_e": 0.03, "binding_energy_eV": {"r²SCAN+rVV10": -0.62, "rev-vdW-DF2": -0.53, "optB88-vdW": -0.81, "HSE06-D3(BJ)": -0.72, "ωB97M-V": -0.68, "spread": "0.28 eV (45%)"}, "vibrations": "calculated", "desorption": {"log10_prefactor_per_second_at_250_C": 16.1, "log10_rate_constant_per_second": {"r²SCAN+rVV10": [10.1, 11.2, 12.0], "rev-vdW-DF2": [11.1, 12.1, 12.7], "optB88-vdW": [7.8, 9.4, 10.5], "HSE06-D3(BJ)": [8.9, 10.3, 11.2], "ωB97M-V": [9.4, 10.7, 11.6], "spread": [3.3, 2.7, 2.2]}}}, "fastest_reaction_by_r²SCAN+rVV10_at_250_C": {"equation": "RuCp₂ → Ru(C₅H₅)* + C₅H₅*, opening one of the face's Si–O bonds", "doubts": ["Some of these results are doubtful; see the notes after them."], "sort": "scission of its Ru–C₅H₅ bond", "lengths_at_its_top_Å": {"Ru–C, parting": 4.95, "Ru–O, forming": 2.07, "C–Si, forming": 1.89}, "bader_charge_of_the_gas's_atoms_at_its_end_e": 0.06, "vibrations": "calculated", "log10_prefactor_per_second_at_250_C": 12.6, "notes_on_the_results": {"doubts": ["By r²SCAN+rVV10 at 250 °C its product mostly falls back, so its rate rests on the assumed further step, and would be higher if that is quicker."]}}, "log10_rate_of_the_fastest_reaction_per_site_per_second": {"r²SCAN+rVV10": [-44.6, -38.4, -34.1], "rev-vdW-DF2": [-45.5, -39.1, -34.7], "optB88-vdW": [-40.4, -35.0, -31.3], "HSE06-D3(BJ)": [-44.4, -38.2, -34.0], "ωB97M-V": [-44.1, -38.0, -33.8], "spread": [5.1, 4.1, 3.4]}}}, "co_reactant_on_the_clean_surface": {"Ru(0001)": {"cell": "1.01 nm², 64 atoms before the gas, 3×3 k-points and 510 eV", "doubts": ["Some of these results are doubtful; see the notes after them."], "whole_molecule": {"held_by": "2 bonds between its H and the face's Ru", "shortest_distances_Å": {"its H to the face's Ru": 1.7}, "its_most_stretched_bond": "H–H, by 28%", "bader_charge_of_the_bound_molecule_e": -0.07, "binding_energy_eV": {"r²SCAN+rVV10": -0.68, "rev-vdW-DF2": -0.51, "optB88-vdW": -0.43, "spread": "0.25 eV (37%)"}, "vibrations": "calculated", "desorption": {"log10_prefactor_per_second_at_250_C": 14.7, "log10_rate_constant_per_second": {"r²SCAN+rVV10": [7.1, 8.5, 9.5], "rev-vdW-DF2": [9.1, 10.2, 10.9], "optB88-vdW": [10.1, 11.0, 11.6], "spread": [3.0, 2.5, 2.1]}}}, "fastest_reaction_by_r²SCAN+rVV10_at_250_C": {"equation": "H₂ → H* + H*", "doubts": ["Some of these results are doubtful; see the notes after them."], "sort": "scission of its H–H bond", "lengths_at_its_top_Å": {"H–H, parting": 1.17}, "bader_charge_of_the_gas's_atoms_at_its_end_e": -0.56, "barrier_eV": {"r²SCAN+rVV10": 0.02, "rev-vdW-DF2": 0.03, "optB88-vdW": 0.04, "spread": "0.02 eV"}, "top_eV": {"r²SCAN+rVV10": -0.66, "rev-vdW-DF2": -0.48, "optB88-vdW": -0.38, "spread": "0.28 eV (42%)"}, "reaction_energy_eV": {"r²SCAN+rVV10": -1.38, "rev-vdW-DF2": -1.17, "optB88-vdW": -1.04, "spread": "0.34 eV (25%)"}, "vibrations": "calculated", "notes_on_the_results": {"doubts": ["By r²SCAN+rVV10 at 250 °C its H could return within a second, so its rate holds only if that H is carried off."]}}, "log10_rate_of_the_fastest_reaction_per_site_per_second": {"r²SCAN+rVV10": [6.3, 6.2, 6.2], "rev-vdW-DF2": [6.3, 6.2, 6.2], "optB88-vdW": [6.3, 6.2, 6.2], "spread": [0.0, 0.0, 0.0]}, "notes_on_the_results": {"doubts": ["The bound molecule has a bond far longer than in the gas (H–H, by 28%), so it's only loosely called whole."]}}}, "comparison": {"about": "These are calculated steps on ideal slabs, and no forecast of whether or where a film grows, even where the methods agree. A rule that we built on such steps called 22 of 50 published cases of selective deposition rightly (44%), where always saying “no selectivity” gets 25. What follows comes from the same states as the rates above. The precursor's uptake is how often an empty site gains it for at least a second. Where the bound molecule stays that long, every collision is assumed to count, less any that a calculated saddle before that state turns back. Otherwise it's the collisions times the chance of its likeliest reaction that leaves its central atom there. It has a range where a product can fall back or carry that atom off, or where the whole molecule, if it ignored its neighbours, would fill most sites but leaves within a second, as the further step that uses that state up takes a second or no time. Where r²SCAN+rVV10 has a by-product leave within that second, its calculated exit is the further step, and gives no range.", "log10_of_the_precursor's_uptake_on_Ru(0001)_over_that_on_fluorinated SiO₂": {"r²SCAN+rVV10": ["37.9 to 48.8", "31.3 to 42.6", "26.9 to 38.3"], "rev-vdW-DF2": ["38.5 to 49.7", "31.8 to 43.3", "27.3 to 38.9"], "optB88-vdW": ["33.7 to 44.7", "27.9 to 39.2", "24.0 to 35.5"], "spread": [5.0, 4.1, 3.4]}, "at_250_C": "By r²SCAN+rVV10, on Ru(0001) the precursor binds by 2.7 eV and stays, and is assumed to be taken up at every collision, which is an upper limit, as any barrier on its way in is left out. On Ru(0001) its bound state already has a bond far longer than in the gas, and so is partly reacted. On fluorinated SiO₂ the precursor is taken up by reacting (RuCp₂ → Ru(C₅H₅)* + C₅H₅*, opening one of the face's Si–O bonds), at under 10^-10 s⁻¹. Its calculated uptake is at least tenfold faster on Ru(0001) by all 3 methods."}}